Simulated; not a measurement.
{"property": "formation energy and charge levels of a defect in a 2D semiconductor or insulator", "host": "monolayer MoS₂ (2H)", "formula": "MoS2", "defect": "an adatom of Zr", "symbol": "Zr_ad", "series": ["Adatoms on monolayer MoS₂, with what is put in changing", "Monolayers with Zr as an adatom, with the host changing"], "method": "Plane-wave PAW DFT in our DFT code, on a free-standing monolayer that repeats only in its plane, with no symmetry and no vibrations. r²SCAN+rVV10 made 125 rough relaxations in a cell of 48 sites at one k-point, from different sites, remade bonds, random moves and net spins, and from the lowest neutral shapes among 120 relaxations in the learned potential PET-MAD and in another. r²SCAN+rVV10 relaxed the lowest few at each charge in the main cell of 108 sites at Γ, and HSE06, which has no dispersion here, relaxed the lowest few of those, and each charge's shape at the next. r²SCAN+rVV10 also tried HSE06's lowest. rev-vdW-DF2 relaxed only r²SCAN+rVV10's lowest, or failing that HSE06's. Each of these three functionals has its own lattice, which is held. Forces were brought under 0.025 eV/Å. The charges from −2 to +2 were tried. The screened hybrid is a single point on HSE06's structure. It is r²SCAN with a share of exact exchange that follows the sheet's calculated screening, from 6% at short range to 100% at long range. Spin–orbit coupling is only in the values that name it, which are single points with any moment along the normal. Each listed charge's lowest state in the main cell was tested by our DFT code's search for lower electronic states. A charged cell is corrected to a lone defect by our own form of the dielectric-slab correction (after Komsa and others, Phys. Rev. X 4, 031044), with r²SCAN+rVV10's static polarisabilities and the far atoms' potentials.", "lab_check_and_known_error": "This kind missed its lab check for levels, sites and ionisation energies, and passed it for the type of doping. The levels were measured by tunnelling in Mo and W dichalcogenides on substrates, while these sheets are free, and are themselves uncertain by 0.1 to 0.35 eV. With spin–orbit shifts added, HSE06's one-electron levels missed 21 measured depths by 0.30 eV on average (14% of the gap, against a mark of 10%), mostly by being shallower, and ordered 87% of clearly different pairs rightly. Its charge transition levels missed 12 by 0.29 eV (15%), the screened hybrid's by 0.27 (14%), and both ordered only 55% rightly. HSE06 had the measured type of doping in 24 of 26 cases, and the site, shape or spin in 10 of 14, some of them measured on thicker crystals, and two hosts' ionisation energies missed by 3% on average. Before doubtful measurements were set aside those were 25 of 29, 10 of 15 and, for three hosts, 6%. No formation energy was checked against a measurement. In r²SCAN+rVV10, and mostly in Mo and W dichalcogenides, a cell about twice as large moved formation energies and levels by 0.02 eV on average (under 1% of the mean energy or gap), though a shallow carrier's can move by 0.2. In that functional VASP repeated 49 formation energies to 0.02 eV on average (0.7% of their mean size), and 99 levels to under 0.01 eV (0.3% of the gap). In 59 cases from across this kind, a search with three times the starts found an HSE06 state that was over 0.1 eV lower (4% of a typical gap) at 10 of 195 charges, by up to 0.85 eV, though at none in a Mo or W dichalcogenide.", "definitions": "A defect counts as named while its guests stay near their sites and no other atom leaves its own by most of a bond. Other defects of the same atoms, such as swaps, weren't searched in full. Charge transition levels are thermodynamic, between the lowest shapes and spins found at each charge, and include the weakly screened energy of charging a sheet in vacuum. Of the band gaps, only the screened hybrid's and G₀W₀'s have that energy too, so a level just beyond another method's edge (a negative depth) can be inside a free sheet's gap. The screened hybrid's depths can be a few tenths of an eV too large, as its gap is mostly wider than G₀W₀'s and lacks spin–orbit coupling. A substrate or a dielectric would narrow the gap, and make donors and acceptors shallower. A carrier spreads over the cell if its mean weight on the outer half of the atoms is over 60% of that on all. A charge that is only such a carrier isn't counted, and a method that doesn't hold a charge has no value for its levels. A defect that is positive at mid-gap acts as a donor, and one that is negative as an acceptor, while a neutral one may still be a deep trap. There two charges are given where a level lies within 0.1 eV, and a neutral defect's spread carrier counts as given up. The screening length is 2π times the in-plane polarisability. One-electron levels are Kohn–Sham eigenvalues above that method's valence band, aligned by the far atoms with no charge correction. They're among the ten bands on either side of the last filled one, less those that spread over the cell. Without spin or spin–orbit coupling each holds two electrons. HSE06's solid reservoirs have r²SCAN+rVV10's cells, which are scaled to its own minimum unless they hold layers, chains or molecules. In a limit that is rich in one of the host's elements, the monolayer sets the other's, and no further compound is considered. A method in which the monolayer is unstable against its elements has no such limits. Heights count from the bent sheet, and nearest atoms are in Å from the defect's middle, with z along the normal. Moments are Hirshfeld's. A small v is a vacancy.", "notes": ["In HSE06 and r²SCAN+rVV10 neutral Zr_ad is metastable, since the same atoms are lower as another defect, which is described at the end. No barrier between them was calculated, and no other neutral value is of that form.", "Zr_ad(0) has another spin within 0.05 eV in HSE06, so its spin is undecided.", "At the charge -2, HSE06 didn't hold a further electron at the defect.", "The charge +3 wasn't tried, and may be stable too.", "In the screened hybrid the charge -1 is stable over less than 0.15 eV, which is within the method's error."], "host_values": {"lattice_constants_Å": {"HSE06": [3.15], "r²SCAN+rVV10": [3.172], "rev-vdW-DF2": [3.17]}, "bonds_in_HSE06_Å": {"Mo–S": [2.39]}, "band_gap_eV": {"HSE06": 2.22, "screened hybrid": 2.75, "r²SCAN+rVV10": 1.77, "rev-vdW-DF2": 1.73, "r²SCAN+rVV10 with spin–orbit coupling": 1.73, "G₀W₀ from r²SCAN, on HSE06's structure": 2.49}, "valence_band_from_the_vacuum_eV": {"HSE06": -6.38, "screened hybrid": -6.66, "r²SCAN+rVV10": -6.16, "rev-vdW-DF2": -6.16, "r²SCAN+rVV10 with spin–orbit coupling": -6.12}, "static_screening_length_in_r²SCAN+rVV10_Å": 42.2, "formation_energy_eV_per_formula_unit": {"HSE06": -2.92, "r²SCAN+rVV10": -2.78, "rev-vdW-DF2": -2.68}}, "formation_energy_when_neutral_eV": {"caution": "Some of these results are doubtful; see the notes after them.", "from hcp Zr": {"HSE06": 3.2, "r²SCAN+rVV10": 2.98, "rev-vdW-DF2": 2.93}, "notes_on_the_results": {"caution": ["At the charge 0 the same atoms were 1.5 eV lower as another defect, in HSE06, which isn't counted."]}}, "energy_released_as_the_free_neutral_atom_joins_the_sheet_eV": {"HSE06": 2.5, "r²SCAN+rVV10": 2.98, "rev-vdW-DF2": 3.42}, "charge_with_the_Fermi_level_at_mid_gap": {"HSE06": "+1", "screened hybrid": "+1", "r²SCAN+rVV10": "+1", "rev-vdW-DF2": "0"}, "charges_stable_within_the_gap": {"HSE06": [2, 1, 0], "screened hybrid": [2, 1, 0, -1]}, "charge_transition_levels": [{"transition": "(+2/+1)", "from_the_vacuum_eV": {"HSE06": -5.85, "screened hybrid": -5.91, "r²SCAN+rVV10": -5.97, "rev-vdW-DF2": -6.12, "r²SCAN+rVV10 with spin–orbit coupling": -5.97}, "above_the_valence_band_eV": {"HSE06": 0.53, "screened hybrid": 0.75, "r²SCAN+rVV10": 0.19, "rev-vdW-DF2": 0.04, "r²SCAN+rVV10 with spin–orbit coupling": 0.16}, "below_the_conduction_band_eV": {"HSE06": 1.69, "screened hybrid": 2.01, "r²SCAN+rVV10": 1.58, "rev-vdW-DF2": 1.69, "r²SCAN+rVV10 with spin–orbit coupling": 1.57}}, {"transition": "(+1/0)", "caution": "Some of these results are doubtful; see the notes after them.", "from_the_vacuum_eV": {"HSE06": -4.93, "screened hybrid": -4.99, "r²SCAN+rVV10": -5.13, "rev-vdW-DF2": -5.47, "r²SCAN+rVV10 with spin–orbit coupling": -5.13}, "above_the_valence_band_eV": {"HSE06": 1.44, "screened hybrid": 1.67, "r²SCAN+rVV10": 1.03, "rev-vdW-DF2": 0.69, "r²SCAN+rVV10 with spin–orbit coupling": 0.99}, "below_the_conduction_band_eV": {"HSE06": 0.78, "screened hybrid": 1.08, "r²SCAN+rVV10": 0.74, "rev-vdW-DF2": 1.04, "r²SCAN+rVV10 with spin–orbit coupling": 0.74}, "notes_on_the_results": {"caution": ["At the charge 0 the same atoms were 1.5 eV lower as another defect, in HSE06, which isn't counted."]}}, {"transition": "(0/-1)", "caution": "Some of these results are doubtful; see the notes after them.", "from_the_vacuum_eV": {"HSE06": -4.0, "screened hybrid": -4.05, "r²SCAN+rVV10": -4.09, "rev-vdW-DF2": -4.18, "r²SCAN+rVV10 with spin–orbit coupling": -4.08}, "above_the_valence_band_eV": {"HSE06": 2.37, "screened hybrid": 2.61, "r²SCAN+rVV10": 2.07, "rev-vdW-DF2": 1.98, "r²SCAN+rVV10 with spin–orbit coupling": 2.04}, "below_the_conduction_band_eV": {"HSE06": -0.15, "screened hybrid": 0.14, "r²SCAN+rVV10": -0.31, "rev-vdW-DF2": -0.25, "r²SCAN+rVV10 with spin–orbit coupling": -0.31}, "notes_on_the_results": {"caution": ["At the charge 0 the same atoms were 1.5 eV lower as another defect, in HSE06, which isn't counted. At the charge -1 the same atoms were 2.3 eV lower as another defect, in HSE06, which isn't counted."]}}], "agreement_of_the_methods": "HSE06, r²SCAN+rVV10 and rev-vdW-DF2 agree on the sign of the formation energy from the elements, and span 0.27 eV, or 8% of the largest. HSE06, screened hybrid, r²SCAN+rVV10 and rev-vdW-DF2 disagree on its charge at mid-gap. From the vacuum, the 4 functionals' (+2/+1) levels span 0.27 eV, or 12% of HSE06's gap. From the vacuum, the 4 functionals' (+1/0) levels span 0.54 eV, or 24% of HSE06's gap. From the vacuum, the 4 functionals' (0/-1) levels span 0.18 eV, or 8% of HSE06's gap.", "states": [{"charge": 2, "method": "HSE06", "net_spin_μB": 2, "structure": "One Zr lies 1.66 Å beyond the sheet's outer plane of atoms, in line with a site of Mo along the normal, with 3 S at 2.50 Å and 1 Mo at 3.20 Å.", "largest_moments_μB": ["Zr 1.55", "S 0.05", "S 0.05", "S 0.05"], "Bader_charges_e": ["Zr +1.52"], "one_electron_levels_in_the_gap_eV": {"HSE06": ["0.09 (×2): up, filled, 52% on Zr, 27% on Mo, 21% on S", "1.83: up, empty, 39% on Mo, 36% on S, 25% on Zr", "1.93 (×2): up, empty, 39% on Mo, 33% on S, 28% on Zr", "2.02: down, empty, 70% on Mo, 26% on S, 5% on Zr", "2.12 (×4): down, empty, 44% on Mo, 36% on S, 20% on Zr"], "r²SCAN+rVV10 with spin–orbit coupling": ["0.12: filled", "0.15: filled", "1.28: empty", "1.34 (×2): empty", "1.51 (×3): empty", "1.55: empty", "1.59: empty", "1.72: empty"]}, "charge_correction_eV": 3.7, "nearest_atoms": ["Zr 0.00 0.00 3.25", "S -1.61 -0.93 1.59", "S 1.61 -0.93 1.59", "S 0.00 1.86 1.59", "Mo 0.00 0.00 0.05"]}, {"charge": 1, "method": "HSE06", "net_spin_μB": 3, "structure": "One Zr lies 1.60 Å beyond the sheet's outer plane of atoms, in line with a site of Mo along the normal, with 3 S at 2.44 and 2.46 (×2) Å and 1 Mo at 3.15 Å.", "largest_moments_μB": ["Zr 1.65", "Mo 0.38", "Mo 0.19", "Mo 0.18", "S 0.16", "S 0.08", "S 0.08"], "Bader_charges_e": ["Zr +1.42"], "one_electron_levels_in_the_gap_eV": {"HSE06": ["0.59: up, filled, 59% on Zr, 22% on S, 19% on Mo", "0.65: up, filled, 60% on Zr, 21% on S, 19% on Mo", "1.30: up, filled, 43% on Mo, 35% on S, 22% on Zr", "2.04: up, empty, 48% on Mo, 34% on S, 18% on Zr", "2.12: up, empty, 44% on Mo, 34% on S, 22% on Zr"], "r²SCAN+rVV10 with spin–orbit coupling": ["0.58: filled", "0.63: filled", "1.17: filled", "1.50: empty", "1.54: empty"]}, "charge_correction_eV": 1.03, "nearest_atoms": ["Zr 0.00 0.00 3.18", "S -1.69 -0.96 1.70", "S 1.64 -0.89 1.58", "S 0.03 1.87 1.58", "Mo 0.01 0.02 0.03"], "next_states_found": [{"higher_by_eV": {"HSE06": 0.14}, "net_spin_μB": 1, "structure": "One Zr lies 1.59 Å beyond the sheet's outer plane of atoms, in line with a site of Mo along the normal, with 3 S at 2.42 and 2.47 (×2) Å and 1 Mo at 3.17 Å. Its moments are opposed (a broken-symmetry state), so this isn't a true gap between multiplets."}]}, {"charge": 0, "method": "HSE06", "net_spin_μB": 0, "structure": "One Zr lies 1.19 Å beyond the sheet's outer plane of atoms, in a hollow, with 3 S at 2.30 Å and 3 Mo at 3.25 Å.", "Bader_charges_e": ["Zr +1.61"], "one_electron_levels_in_the_gap_eV": {"HSE06": ["1.22 (×2): filled, 46% on Mo, 32% on S, 22% on Zr"], "r²SCAN+rVV10 with spin–orbit coupling": ["1.07 (×2): filled", "1.11 (×2): filled", "1.72 (×2): empty"]}, "nearest_atoms": ["Zr 0.00 0.00 2.85", "S -1.78 1.03 1.84", "S 0.00 -2.05 1.81", "S 1.77 1.02 1.79", "Mo -1.53 -0.90 0.13", "Mo 0.02 1.78 0.13", "Mo 1.55 -0.89 0.12"], "next_states_found": [{"higher_by_eV": {"HSE06": 0.03}, "net_spin_μB": 4, "structure": "One Zr lies 1.54 Å beyond the sheet's outer plane of atoms, in line with a site of Mo along the normal, with 3 S at 2.41 (×2) and 2.43 Å and 1 Mo at 3.11 Å."}, {"higher_by_eV": {"HSE06": 0.21}, "net_spin_μB": 2, "structure": "One Zr lies 1.18 Å beyond the sheet's outer plane of atoms, in a hollow, with 3 S at 2.31 (×2) and 2.33 Å and 3 Mo at 3.19, 3.23 and 3.25 Å. The sheet bends by 0.2 Å across the cell."}]}, {"charge": -1, "method": "HSE06", "net_spin_μB": 1, "structure": "One Zr lies 1.17 Å beyond the sheet's outer plane of atoms, in a hollow, with 3 S at 2.31 Å and 3 Mo at 3.22 Å.", "largest_moments_μB": ["Zr 0.62", "Mo 0.07", "Mo 0.06", "Mo 0.06"], "Bader_charges_e": ["Zr +1.47"], "one_electron_levels_in_the_gap_eV": {"HSE06": ["0.14: up, filled, 72% on Mo, 28% on S", "1.33 (×2): up, filled, 54% on Mo, 32% on S, 15% on Zr", "1.58: up, filled, 53% on Zr, 27% on S, 20% on Mo", "1.42 (×2): down, filled, 54% on Mo, 32% on S, 13% on Zr"], "r²SCAN+rVV10 with spin–orbit coupling": ["1.22: filled", "1.28 (×2): filled", "1.33: filled", "1.46: filled"]}, "charge_correction_eV": 0.69, "nearest_atoms": ["Zr 0.00 0.00 2.85", "S -1.82 1.06 1.92", "S 0.00 -2.11 1.91", "S 1.82 1.05 1.89", "Mo -1.49 -0.87 0.14", "Mo 0.01 1.73 0.14", "Mo 1.50 -0.86 0.14"], "next_states_found": [{"higher_by_eV": {"HSE06": 0.07}, "net_spin_μB": 5, "structure": "One Zr lies 1.54 Å beyond the sheet's outer plane of atoms, in line with a site of Mo along the normal, with 3 S at 2.40 Å and 1 Mo at 3.08 Å."}, {"higher_by_eV": {"HSE06": 0.07}, "net_spin_μB": 1, "structure": "One Zr lies 1.05 Å beyond the sheet's outer plane of atoms, in line with a site of Mo along the normal, with 3 S at 2.32 and 2.40 (×2) Å and 3 Mo at 2.70 and 3.92 (×2) Å. Of the host's atoms, these have drawn apart: Mo–S from 2.39 to 3.52 Å. The sheet bends by 0.1 Å across the cell."}]}], "lowest_neutral_shapes_of_the_search": [{"method": "r²SCAN+rVV10, roughly, in the small cell", "above_the_lowest_eV": 0.0, "net_spin_μB": 0, "structure": "One Zr lies 1.20 Å beyond the sheet's outer plane of atoms, in a hollow, with 3 S at 2.31 Å and 3 Mo at 3.27 (×2) and 3.29 Å."}, {"method": "r²SCAN+rVV10, roughly, in the small cell", "above_the_lowest_eV": 0.11, "net_spin_μB": 4, "structure": "One Zr lies 1.55 Å beyond the sheet's outer plane of atoms, in line with a site of Mo along the normal, with 3 S at 2.41 (×2) and 2.43 Å and 1 Mo at 3.13 Å."}, {"method": "r²SCAN+rVV10, roughly, in the small cell", "above_the_lowest_eV": 0.27, "net_spin_μB": 2, "structure": "One Zr lies 1.48 Å beyond the sheet's outer plane of atoms, in line with a site of Mo along the normal, with 3 S at 2.38 and 2.45 (×2) Å and 1 Mo at 3.14 Å. Of the host's atoms, these have drawn apart: Mo–S from 2.40 to 3.07 Å."}, {"method": "r²SCAN+rVV10, roughly, in the small cell", "above_the_lowest_eV": 0.43, "net_spin_μB": 0, "structure": "One Zr lies 1.17 Å beyond the sheet's outer plane of atoms, in a hollow, with 3 S at 2.31, 2.40 and 2.42 Å and 2 Mo at 2.76 and 3.86 Å. Of the host's atoms, these have drawn apart: Mo–S from 2.40 to 3.31 Å."}], "the_same_neutral_atoms_as_another_defect": {"lower_by_eV": {"HSE06": 1.52, "r²SCAN+rVV10": 1.28}, "method": "HSE06", "net_spin_μB": 0, "structure": "One S lies 2.62 Å beyond the sheet's outer plane of atoms, leaning from its nearest atom, with 1 Zr at 2.21 Å. One Zr lies 0.80 Å outwards and 0.69 Å sideways from a site of S, with 5 S at 2.21, 2.64 (×2) and 3.28 (×2) Å and 4 Mo at 2.92 (×2), 3.38 and 3.75 Å."}, "run_times": ["r²SCAN+rVV10 single point in our DFT code (48 atoms): 16 s on 4 vCPUs (AMD EPYC).", "r²SCAN+rVV10 rough relaxations of the search, up to eight in turn, in our DFT code, 23 runs (49 atoms): 76 to 8,010 s each on 4 vCPUs (AMD EPYC, Intel Xeon).", "relaxations with a learned potential, and not DFT (49 atoms): 5 s on one shared H100.", "relaxations with the learned potential PET-MAD, and not DFT (49 atoms): 182 s on 16 vCPUs (AMD EPYC).", "r²SCAN+rVV10 single point in our DFT code, 6 runs (108 to 109 atoms): 22 to 93 s each on 16 vCPUs (AMD EPYC, Intel Xeon).", "r²SCAN+rVV10 relaxation in our DFT code, 19 runs (109 atoms): 40 to 739 s each on 16 vCPUs (AMD EPYC, AMD EPYC 9R45, Intel Xeon, Intel Xeon 6975P-C).", "HSE06 single point in our DFT code (108 atoms): 13 s on one H200.", "HSE06 relaxation in our DFT code, 17 runs (109 atoms): 11 to 42 s each on one H200.", "HSE06 relaxation in our DFT code (109 atoms): 1,018 s on 16 vCPUs (Intel Xeon).", "r²SCAN+rVV10 search for a lower electronic state in our DFT code, 6 runs (109 atoms): 134 to 676 s each on 16 vCPUs (AMD EPYC, Intel Xeon).", "HSE06 search for a lower electronic state in our DFT code, 5 runs (109 atoms): 27 to 84 s each on one H200.", "screened hybrid single point in our DFT code (108 atoms): 22 s on one H200.", "screened hybrid single point with a search for a lower electronic state in our DFT code, 4 runs (109 atoms): 32 to 68 s each on one H200.", "rev-vdW-DF2 single point in our DFT code (108 atoms): 21 s on 16 vCPUs (AMD EPYC).", "rev-vdW-DF2 relaxation with a search for a lower electronic state in our DFT code, 4 runs (109 atoms): 49 to 334 s each on 16 vCPUs (AMD EPYC, Intel Xeon).", "r²SCAN+rVV10 spin–orbit single point in our DFT code (108 atoms): 10 s on one H200.", "r²SCAN+rVV10 spin–orbit single point with a search for a lower electronic state in our DFT code, 4 runs (109 atoms): 15 to 27 s each on one H200.", "HSE06 search for a lower electronic state in our DFT code, 2 runs (109 atoms): 31 to 34 s each on one H100."]}